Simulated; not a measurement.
{"formula": "BaAg2MgV2O8", "space_group": "P-3", "property": "point defect", "of": {"defect": "La on Ba's site"}, "method": {"name": "HSE06 supercell at one k-point, with the atoms held where r²SCAN left them after a search in PBEsol, and corrected for its size", "program": "VASP 6.6.1, with our DFT code for the band gap and the permittivities, and pydefect 0.10.1 for the correction"}, "notes": ["Charges from +1 to −3 were calculated, in a supercell of 84 atoms whose images lie 9.5 Å apart. There, at one mean-value k-point, away from Γ, VASP relaxed 22 defect structures with PBEsol, and then, with r²SCAN, the best at each charge that the defect held. A relaxation stops, often at its first step in the second functional, once it is predicted to gain under 4 meV more in the first or 8 meV in the second, and that gain is counted. One that runs out of steps may have up to 50 meV left. The size correction (after Kumagai and Oba) uses a static permittivity of 10.4 to 16.7 by axis.", "Where La has a partly filled d or f shell, its levels are less sure, since its structures and spins come from semilocal functionals, and a hybrid too can misplace such a shell.", "Each charge's spin was chosen at a k-point that splits degenerate levels, and in PBEsol unless another came close there, so a higher one may be the true one. Only the nearest neighbours are listed, so longer bonds may be left out.", "In such a compound of V, HSE06's gap may be too wide as well as too narrow, and the levels' depths err with it.", "The remaining notes are on the crystal's structure and ground state.", "r²SCAN puts Cu's and Ag's filled d levels too high, so such a compound's gap is typically 0.8 to 1.5 eV too narrow, and can close."], "caution": "Some of these results are doubtful; see the notes after them.", "values": {"host_band_gap_eV": 4.42, "stable_charges": null, "transition_levels": [{"charges": "+1/0", "above_valence_band_eV": 3.13, "below_conduction_band_eV": 1.3}, {"charges": "0/-1", "above_valence_band_eV": null, "below_conduction_band_eV": null}]}, "structure": {"cell": {"a": 5.509, "c": 7.215}, "sites": [["Ag", "2d", "1/3", "2/3", 0.3175], ["Ba", "1a", 0, 0, 0], ["Mg", "1b", 0, 0, 0.5], ["V", "2d", "1/3", "2/3", 0.7489], ["O", "2d", "1/3", "2/3", 0.9815], ["O", "6g", 0.0897, 0.3331, 0.6757]], "relaxed_in": "r²SCAN", "starting_structure": "a calculated one from the Materials Cloud three-dimensional crystals database, as copied in the data set Massive Atomic Diversity"}, "ground_state": {"method": "r²SCAN", "program": "our DFT code", "energy_above_hull_meV_per_atom": 0, "magnetic_order": "none"}, "notes_on_the_results": {"notes": ["VASP then ran HSE06 on three of the defect's structures and on the perfect cell, with the atoms held. Those are the states that were stable in r²SCAN or might become so, with any other spin that lay lowest in PBEsol but that neither of the two could hold, and the hybrid hasn't tested any other charge. The valence-band top is the perfect cell's highest level, moved by r²SCAN's step from its k-point to the true top, and the gap of 4.4 eV is HSE06's by our DFT code.", "The study in r²SCAN has these doubts. At a charge of −1, but for the move of the conduction-band bottom to HSE06's, electrons are bound hardly more deeply than in the perfect crystal, if at all, and may lie on the host. So that charge isn't counted. Whether a charge more negative than 0 is stable isn't known, since that turns on an energy that this method can't give. The hybrid ran only on its structures, so a level beside a charge of −1 isn't settled here either.", "As the Fermi level rises through the gap, the defect's charge seems to go from +1 to 0, then −1. (+1/0) lies 3.13 eV above the valence-band top and 1.30 eV below the conduction-band bottom. (0/−1) isn't settled, and came out 3.34 eV above the valence-band top and 1.08 eV below the conduction-band bottom.", "Counting from the valence-band top, the study from r²SCAN's energies, in the same gap, has (+1/0) at 3.48 eV; (0/−1) at 3.70 eV. Not all of that study's levels are settled.", "At a charge of +1, it has 9 O at 2.57 to 3.02 Å, where Ba had 12 O at 2.86 to 3.18 Å (of which 3 O are now 3.69 to 3.89 Å away), and lies 0.4 Å off the site. At a charge of 0, with one unpaired electron and 96% of the atoms' spin on one V, it has 8 O at 2.42 to 2.80 Å, where Ba had 12 O at 2.86 to 3.18 Å (of which 4 O are now 3.27 to 3.96 Å away), and lies 0.5 Å off the site. At a charge of −1, with two unpaired electrons and 94% of the atoms' spin on two V, it has 8 O at 2.42 to 2.84 Å, where Ba had 12 O at 2.86 to 3.18 Å (of which 4 O are now 3.43 to 4.02 Å away), and lies 0.6 Å off the site.", "At a charge of 0, HSE06 leaves a force of 0.7 eV/Å, net of any in the perfect cell, on an atom, so that state might gain up to some tenths of an eV by relaxing."], "on_the_method": {"known_error": "Twenty donors' levels were 0.13 eV from measured ones on average, but the eight deeper than 0.1 eV were 0.3 off and the worst 1.2."}}, "run_times": {"this_property": ["Our DFT code, r²SCAN single point (14 atoms, 4×4×4 k-mesh): 8 s on 4 vCPUs (AMD EPYC).", "Our DFT code, HSE06 single point with band energies (14 atoms, 24 k-points, bands at 2 k-points): 29 s on 16 vCPUs (AMD EPYC).", "Our DFT code, r²SCAN single point with band energies (14 atoms, 108 k-points, bands at 4 k-points): 10 s on 4 vCPUs (AMD EPYC).", "Our DFT code, r²SCAN DFPT Γ-point phonons, permittivity and Born charges with their ground state (14 atoms, 4×4×4 k-mesh, further k-points of its own for the field's response): 22 s on 16 vCPUs (AMD EPYC).", "Our DFT code, r²SCAN DFPT Γ-point phonons with their ground state (14 atoms, 192 k-points): 46 s on 16 vCPUs (AMD EPYC).", "pydefect, finite-size charge corrections, 24 runs: 2 to 3 s each on 4 vCPUs, summing to 57 s.", "Its runs, timed or not, include those on the perfect crystal, and the semilocal search for the defect's structures."]}}